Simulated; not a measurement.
{"formula": "NaBa4B10O18BrF2", "space_group": "P2_1/c", "property": "refractive index and optical absorption", "method": {"name": "r²SCAN by independent particles, moved to HSE06's gap, without excitons, local fields, phonons or spin–orbit coupling", "program": "dft", "known_error": "In our tests on 54 crystals with direct gaps over 1.2 eV, it missed the refractive index measured below the gap by 3% on average, while Abbe numbers were about a quarter too high, and absorption near the edge was often only half the measured."}, "notes": ["The onsets share the error of HSE06's gap. In our tests on 19 crystals other than halides to which it gave over 6 eV, HSE06 missed the measured gap, mostly an edge of absorption, by 0.65 eV on average, and was usually too narrow.", "The remaining notes are on the crystal's structure and ground state.", "The gap in r²SCAN is typically 20 to 30% too narrow, by our tests."], "structure": {"cell": {"a": 6.744, "b": 11.499, "c": 13.152, "beta": 118.98}, "sites": [["Na", "2a", 0, 0, 0], ["Ba", "4e", 0.3017, 0.0327, 0.8036], ["Ba", "4e", 0.3659, 0.2096, 0.5305], ["B", "4e", 0.0538, 0.2007, 0.1931], ["B", "4e", 0.1604, 0.7179, 0.7016], ["B", "4e", 0.2159, 0.7267, 0.5287], ["B", "4e", 0.2569, 0.0091, 0.2563], ["B", "4e", 0.483, 0.1907, 0.2855], ["O", "4e", 0.0404, 0.2497, 0.7915], ["O", "4e", 0.0562, 0.0679, 0.1968], ["O", "4e", 0.0771, 0.6983, 0.5735], ["O", "4e", 0.1525, 0.7302, 0.4142], ["O", "4e", 0.265, 0.2393, 0.1971], ["O", "4e", 0.2702, 0.6085, 0.7663], ["O", "4e", 0.3418, 0.6957, 0.2492], ["O", "4e", 0.4439, 0.7439, 0.6044], ["O", "4e", 0.4579, 0.0672, 0.3079], ["Br", "2c", 0, 0, 0.5], ["F", "4e", 0.339, 0.0578, 0.0222]], "relaxed_in": "r²SCAN", "starting_structure": "a measured one from the Crystallography Open Database"}, "values": {"refractive_index_at_long_wavelengths": 1.66, "electronic_permittivity": 2.76, "refractive_index_at_589_nm": 1.68, "refractive_index_at_589_nm_by_polarisation": {"along b": 1.67, "at 5° from c": 1.67, "nearly perpendicular to the bc plane": 1.68}, "birefringence_at_long_wavelengths": 0.012, "birefringence_at_589_nm": 0.012, "abbe_number": 67, "onset_of_direct_absorption_at_1_per_μm_eV": 6.47, "onset_above_band_gap_eV": 0.19, "onset_of_direct_absorption_at_10_per_μm_eV": 7.74, "direct_absorption_at_589_nm_per_μm": 0, "efficiency_of_an_ideal_solar_cell_0.5_μm_thick_by_direct_absorption_percent": 0.0}, "ground_state": {"method": "r²SCAN", "program": "dft", "energy_above_hull_meV_per_atom": 0, "magnetic_order": "none"}, "notes_on_the_results": {"notes": ["Every transition is moved up by 0.83 eV, which makes the least direct gap 6.28 eV, as in HSE06. That is also its band gap.", "The transition across r²SCAN's least direct gap, at Γ, is weak: its Kane energy 2|p|²/m is 0.17 eV, as a mean over polarisations. The first transition at that point whose mean Kane energy is 1 eV or more lies 1.83 eV higher.", "Some polarisation reaches 1 per μm at 6.41 eV, and at 6.98 eV all of them do, a spread of 0.57 eV. The first polarisation lies at 15° from a and the last along b, 90° apart.", "Up to 13 eV, the mean ε₂, smoothed by 0.1 eV, has a peak of 3.1 at 10.2 eV."]}, "run_times": {"this_property": ["HSE06 single point with band energies (72 atoms, 12 k-points, bands at 6 k-points): 51 s on 32 vCPUs (AMD EPYC).", "r²SCAN single point with independent-particle optics (72 atoms, 24 k-points, 446 bands, k·p interpolation between the k-points): 1.7 min on 16 vCPUs (AMD EPYC).", "r²SCAN single point with independent-particle optics (72 atoms, 24 k-points, 1 k-point for the optics, 168 empty bands): 65 s on 16 vCPUs (AMD EPYC).", "Together these used 72 vCPU-minutes."]}}